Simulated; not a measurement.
{"formula": "RbKSn2As2", "space_group": "P3m1", "property": "relaxed structure and formation energy", "method": {"name": "r²SCAN+rVV10", "program": "dft"}, "notes": ["A learned potential took the relaxation's first steps, and DFT finished it. No distortion of lower symmetry was looked for, except any that an order of spins or orbitals brings, so the crystal may be unstable against one.", "The values with spin–orbit coupling rest on a further run, with no atom moved. All the others leave it out.", "The hull is built from a list of measured and predicted phases of these elements, in the same method. Most of those were relaxed by a learned potential and then loosely by DFT, which in a few left the potential's cell as it was.", "A label such as Sn1 counts that element's sites, in the structure's order.", "Our list of phases has no other structure of this formula, so none was compared."], "caution": "Some of these results are doubtful; see the notes after them.", "values": {"formation_energy_eV_per_atom": -0.497, "energy_above_hull_meV_per_atom": 0, "cohesive_energy_eV_per_atom": 2.97, "band_gap_eV": 0.66, "gap_is_direct": false, "least_direct_gap_eV": 0.68, "density_g_per_cm3": 4.43, "volume_Å3_per_atom": 31.98, "magnetic_order": "none", "formation_energy_with_spin_orbit_eV_per_atom": -0.496, "band_gap_with_spin_orbit_eV": 0.61, "least_direct_gap_with_spin_orbit_eV": 0.65, "dimensions_of_bonding": 3, "is_polar": true, "nearest_neighbours_Å": {"Sn–As": 2.72, "K–As": 3.28, "Rb–As": 3.4}, "neighbours": {"Rb": "3 As at 3.40 Å [RbAs₃, with angles of 75°; 1 more As at 4.24 Å]", "K": "3 As at 3.28 Å [KAs₃, with angles of 78°; 1 more As at 4.07 Å]", "Sn1": "3 As at 2.72 Å [SnAs₃ trigonal pyramid]", "Sn2": "3 As at 2.72 Å [SnAs₃ trigonal pyramid]", "As1": "3 Sn at 2.72 Å and 3 K at 3.28 Å [AsSn₃K₃ octahedron, angles 78 to 99°]", "As2": "3 Sn at 2.72 Å and 3 Rb at 3.40 Å [AsSn₃Rb₃ octahedron, angles 75 to 99°]"}, "shortest_distances_of_other_pairs_Å": {"K–Sn": 3.64, "Rb–Sn": 3.78}, "lowest_mixture_of_other_formulas": [{"formula": "KSnAs", "space_group": "P6_3mc", "share_of_atoms": 0.5, "formation_energy_eV_per_atom": -0.504, "structure_is_from": "the Materials Project"}, {"formula": "RbSnAs", "space_group": "P6_3mc", "share_of_atoms": 0.5, "formation_energy_eV_per_atom": -0.49, "structure_is_by_analogy": true}], "energy_above_that_mixture_meV_per_atom": 0}, "structure": {"cell": {"a": 4.133, "c": 12.972}, "sites": [["Rb", "1a", 0, 0, 0], ["K", "1b", "1/3", "2/3", 0.5003], ["Sn", "1c", "2/3", "1/3", 0.2255], ["Sn", "1c", "2/3", "1/3", 0.7127], ["As", "1a", 0, 0, 0.3268], ["As", "1b", "1/3", "2/3", 0.8137]], "relaxed_in": "r²SCAN+rVV10", "before_relaxation": {"source": "a calculated one from the Open Quantum Materials Database", "space_group": "P3m1", "cell": {"a": 4.204, "c": 13.211}, "sites": [["Rb", "1a", 0, 0, 0], ["K", "1b", "1/3", "2/3", 0.4983], ["Sn", "1c", "2/3", "1/3", 0.2253], ["Sn", "1c", "2/3", "1/3", 0.7133], ["As", "1a", 0, 0, 0.3258], ["As", "1b", "1/3", "2/3", 0.8139]]}}, "notes_on_the_results": {"notes": ["With a gap as narrow as this crystal's, r²SCAN+rVV10 can put the wrong valley lowest, as it does in Ge.", "Through its 3 As, each Sn shares corners with 6 Sn (Sn–As–Sn 99°). That count leaves out Rb and K.", "The strongest bonds, judged by their lengths, form a three-dimensional network only if contacts that aren't among the listed neighbours are counted too, of which the shortest is K–Sn at 3.64 Å.", "The formation energy is relative to bcc Rb, bcc K, grey Sn and grey As.", "The relaxed crystal is itself among the listed phases, one from OQMD.", "No moments survive from a start with parallel spins.", "The band gap is indirect, from a point near k = (0.05, 0, 0) to Γ. At their nearest, the two edges' k-points lie 0.09 Å⁻¹ apart. The least direct gap lies at Γ. Here k is in the reciprocal axes of the conventional cell.", "At its size, the gap in r²SCAN+rVV10 is typically 20 to 40% too narrow, by our tests, and can be under half the real one."], "on_the_method": {"known_error": "On compounds with a large volume per atom in our tests, it missed measured formation enthalpies by 0.06 eV per atom and volumes by 1.7% on average. Its competing phases and elements may have used any of our builds. Put on one zero, their energies agreed within 0.13 meV per atom in nine of ten, but about one magnetic run in fifty ended in another state."}}, "run_times": {"relaxation_and_ground_state": ["The learned potential PET-MAD, first guess at the structure, which DFT may not use (6 atoms): 11 s on 4 vCPUs (AMD EPYC).", "r²SCAN+rVV10 single point, 3 runs (6 atoms): from 4 s (72 k-points) to 16 s (72 k-points, spin-polarised) on 4 vCPUs, summing to 33 s.", "r²SCAN+rVV10 relaxation (6 atoms, 144 k-points, 7 steps): 30 s on 4 vCPUs (Intel Xeon).", "r²SCAN+rVV10 single point with band energies (6 atoms, 144 k-points, bands at 122 k-points): 16 s on 16 vCPUs (Intel Xeon).", "r²SCAN+rVV10 single point with band energies (6 atoms, 144 k-points, bands at 19 k-points): 16 s on 4 vCPUs (Intel Xeon).", "r²SCAN+rVV10+SOC single point with band energies (6 atoms, 72 k-points, bands at 10 k-points): 8 s on 16 vCPUs (Intel Xeon).", "Together these used 12 vCPU-minutes."]}}